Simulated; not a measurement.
{"formula": "CaPtGa2", "space_group": "Cmcm", "property": "vacancy", "of": {"defect": "Ca vacancy", "charge": 0}, "method": {"name": "r²SCAN supercell, relaxed in a fixed cell", "program": "dft", "known_error": "In 25 pure metals the vacancy's energy was 0.3 eV from the measured one on average and up to 1.1 eV off; no alloy or metallic compound was checked, and of magnetic compounds only two oxides, whose O vacancies were 0.3 and 0.9 eV too high."}, "notes": ["It is in a supercell of 48 atoms that repeats every 10.3 Å.", "In the compound the chemical potential of Ca is at most its element's, and wherever it is lower, the vacancy costs less by as much.", "The values leave out spin–orbit coupling."], "structure": {"cell": {"a": 4.259, "b": 10.263, "c": 6.984}, "sites": [["Ca", "4c", 0, 0.0712, 0.25], ["Pt", "4c", 0, 0.7889, 0.25], ["Ga", "8f", 0, 0.3547, 0.0553]], "relaxed_in": "r²SCAN", "starting_structure": "a calculated one from the Materials Cloud three-dimensional crystals database, as copied in the data set Massive Atomic Diversity"}, "values": {"formation_energy_with_its_atom_put_in_its_element_eV": 2.78, "the_same_with_no_atom_moved_eV": 3.04, "element_as": "fcc Ca (space group Fm-3m)", "change_of_net_moment_muB": 0.0}, "ground_state": {"method": "r²SCAN", "program": "dft", "energy_above_hull_meV_per_atom": 0, "magnetic_order": "none"}, "notes_on_the_results": {"notes": ["Relaxing moves the nearest atoms: 3 Pt by 0.03 Å inwards on average; 10 Ga by 0.04 to 0.37 Å inwards.", "A learned potential (PET-OMat) gave DFT its first guess, and found no other low minimum by pushing the atoms around this vacancy. From the undistorted crystal, DFT reached the same energy."]}, "run_times": {"this_property": ["The learned potential PET-OMat, relaxations of a supercell with a vacancy (47 atoms, 1 defect position): 34 s on 16 vCPUs (AMD EPYC).", "r²SCAN relaxation in a fixed cell, 3 runs (3×3×3 k-mesh): from 48 s (47 atoms, 6 steps) to 91 s (48 atoms, 4 steps) on 16 vCPUs (Intel Xeon), summing to 3.6 min.", "r²SCAN single point, 7 runs: from 26 s (47 atoms, 3×3×3 k-mesh) to 5.0 min (47 atoms, 192 k-points) on 16 vCPUs (Intel Xeon), summing to 13 min.", "r²SCAN single point (8 atoms, 162 k-points): 25 s on 4 vCPUs (Intel Xeon).", "Together these used 4.6 vCPU-hours.", "Its runs, timed or not, include those on the perfect crystal, but not any shared ones behind its element's energy."]}}